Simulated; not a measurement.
{"formula": "CsAuBr4", "space_group": "C2/c", "property": "relaxed structure and formation energy", "method": {"name": "r²SCAN+rVV10", "program": "dft"}, "notes": ["A learned potential took the relaxation's first steps, and DFT finished it. No distortion of lower symmetry was looked for, except any that an order of spins or orbitals brings, so the crystal may be unstable against one.", "The values with spin–orbit coupling rest on a further run, with no atom moved. All the others leave it out.", "The hull is built from a list of measured and predicted phases of these elements, in the same method. Most of those were relaxed by a learned potential and then loosely by DFT, which in a few left the potential's cell as it was.", "In our tests the cohesive energies of 22 transition metals missed by 0.4 eV per atom on average, and a compound carries its elements' errors in proportion.", "A label such as Br1 counts that element's sites, in the structure's order.", "The formation energy is relative to bcc Cs, fcc Au and solid Br₂.", "In our tests on compounds of Rh, Ir, Pd, Pt or Au with oxygen or a halogen, the gap in r²SCAN+rVV10 was typically 30 to 50% narrower than HSE06's, which may itself be too wide."], "caution": "Some of these results are doubtful; see the notes after them.", "structure": {"cell": {"a": 13.083, "b": 6.317, "c": 10.392, "beta": 101.01}, "sites": [["Cs", "4e", 0, 0.2354, 0.25], ["Au", "4c", 0.25, 0.25, 0], ["Br", "8f", 0.0617, 0.262, 0.9243], ["Br", "8f", 0.2283, 0.044, 0.6478]], "relaxed_in": "r²SCAN+rVV10", "before_relaxation": {"source": "a calculated one, made by putting other elements into a structure from the Materials Project or the Crystallography Open Database and relaxing it with the learned potential PET-OMat", "space_group": "C2/c", "cell": {"a": 13.542, "b": 6.597, "c": 11.127, "beta": 101.8}, "sites": [["Cs", "4e", 0, 0.2394, 0.25], ["Au", "4c", 0.25, 0.25, 0], ["Br", "8f", 0.0653, 0.2601, 0.9287], ["Br", "8f", 0.2308, 0.0218, 0.6466]]}}, "values": {"formation_energy_eV_per_atom": -0.882, "energy_above_hull_meV_per_atom": 0, "cohesive_energy_eV_per_atom": 2.63, "band_gap_eV": 1.64, "gap_is_direct": false, "least_direct_gap_eV": 1.69, "density_g_per_cm3": 5.12, "volume_Å3_per_atom": 35.13, "magnetic_order": "none", "formation_energy_with_spin_orbit_eV_per_atom": -0.883, "band_gap_with_spin_orbit_eV": 1.55, "least_direct_gap_with_spin_orbit_eV": 1.55, "dimensions_of_bonding": 3, "is_polar": false, "nearest_neighbours_Å": {"Au–Br": 2.44, "Cs–Br": 3.63}, "neighbours": {"Cs": "10 Br at 3.63 to 3.79 Å", "Au": "4 Br (2 at 2.44 and 2 at 2.46 Å) [AuBr₄ square]", "Br1": "1 Au at 2.44 Å and 3 Cs (1 at 3.63, 1 at 3.64 and 1 at 3.67 Å)", "Br2": "1 Au at 2.46 Å and 2 Cs at 3.78 and 3.79 Å"}, "lowest_mixture_of_other_formulas": [{"formula": "Cs3Au2Br11", "space_group": "P2_1/c", "share_of_atoms": 0.533, "formation_energy_eV_per_atom": -0.949, "structure_is_from": "the Materials Project"}, {"formula": "CsAuBr3", "space_group": "I4/mmm", "share_of_atoms": 0.333, "formation_energy_eV_per_atom": -1.028, "structure_is_from": "the Materials Project"}, {"formula": "AuBr3", "space_group": "P2_1/c", "share_of_atoms": 0.133, "formation_energy_eV_per_atom": -0.172, "structure_is_from": "the Materials Project"}], "energy_above_that_mixture_meV_per_atom": -10}, "notes_on_the_results": {"notes": ["Another structure of this formula, one built by analogy with a form of RbAuBr₄, in space group P2_1/c, is level with the crystal, and has nearly the same volume.", "The relaxed crystal is itself among the listed phases, one built by analogy with a form of CsAuCl₄.", "No moments survive from a start with parallel spins.", "The band gap is indirect, from Γ to the zone-boundary point k = (1, 0, 0). The least direct gap lies at the zone-boundary point k = (1, 0, 0). Here k is in the reciprocal axes of the conventional cell."], "on_the_method": {"known_error": "On compounds with a large volume per atom in our tests, it missed measured formation enthalpies by 0.06 eV per atom and volumes by 1.7% on average. Its competing phases and elements may have used any of our builds. Put on one zero, their energies agreed within 0.13 meV per atom in nine of ten, but about one magnetic run in fifty ended in another state."}}, "run_times": {"relaxation_and_ground_state": ["r²SCAN+rVV10 single point, 2 runs (12 atoms): 11 s (16 k-points) and 18 s (24 k-points, spin-polarised) on 4 vCPUs (Intel Xeon).", "r²SCAN+rVV10 relaxation, 2 runs (12 atoms): 7 s (24 k-points, 7 steps) and 20 s (100 k-points, 2 steps) on 16 vCPUs.", "r²SCAN+rVV10 single point with band energies, 2 runs (12 atoms, 24 k-points): 10 s (bands at 34 k-points) and 15 s (bands at 64 k-points) on 16 vCPUs (Intel Xeon).", "r²SCAN+rVV10+SOC single point with band energies (12 atoms, 16 k-points, bands at 9 k-points): 19 s on 16 vCPUs (Intel Xeon).", "Together these used 21 vCPU-minutes."]}}